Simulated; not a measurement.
{"formula": "K2ZnSb(SH)S3", "space_group": "P-1", "property": "Bader charges", "method": {"name": "r²SCAN, with Bader's analysis of the density", "program": "our DFT code", "known_error": "In our tests on over 100 crystals, our DFT code's and VASP's mean charges of an element differed by 0.01 e in the median, and by about 0.3 e at most, in perchlorates, where our DFT code's match a calculation with all the electrons."}, "notes": ["Sites are numbered by element in the order of the structure's list, and are given only where an element's atoms differ by 0.05 e or more.", "A Bader charge is not an oxidation state: in a salt it's usually smaller, and in an alloy it also counts how the atoms share the space.", "Our own script averages the atoms' charges, and gives any maximum of the density on a bond between two like atoms of a non-metal or metalloid to those atoms.", "The values leave out spin–orbit coupling.", "The remaining notes are on the crystal's structure and ground state.", "The gap in r²SCAN is typically 20 to 30% too narrow, by our tests."], "values": {"mean_charges_e": {"K": 0.84, "Zn": 0.93, "Sb": 1.16, "H": -0.06, "S": -0.93}, "charges_of_unlike_sites_e": {"S1": -1.06, "S2": -0.58, "S3": -1.04, "S4": -1.04}, "mean_basin_volumes_Å3": {"K": 21.9, "Zn": 13.3, "Sb": 25.7, "H": 7.4, "S": 33.2}}, "structure": {"cell": {"a": 7.101, "b": 7.383, "c": 8.703, "alpha": 78.2, "beta": 89.04, "gamma": 86.51}, "sites": [["K", "2i", 0.205, 0.154, 0.0563], ["K", "2i", 0.268, 0.8866, 0.5828], ["Zn", "2i", 0.2617, 0.6241, 0.2147], ["Sb", "2i", 0.2523, 0.395, 0.6188], ["H", "2i", 0.4009, 0.6319, 0.9069], ["S", "2i", 0.0062, 0.8049, 0.2948], ["S", "2i", 0.2192, 0.6129, 0.9501], ["S", "2i", 0.3041, 0.3216, 0.3589], ["S", "2i", 0.4956, 0.1804, 0.7573]], "relaxed_in": "r²SCAN", "starting_structure": "a calculated one from the Open Quantum Materials Database"}, "ground_state": {"method": "r²SCAN", "program": "our DFT code", "energy_above_hull_meV_per_atom": 0, "magnetic_order": "none"}, "run_times": {"this_property": ["Our DFT code, r²SCAN single point with Bader charges (18 atoms, 90 k-points): 16 s on 16 vCPUs (AMD EPYC)."]}}